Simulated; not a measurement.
{"formula": "Pu(TeO3)2", "space_group": "P2_1/c", "property": "Bader charges", "method": {"name": "r²SCAN+U (U = 1 eV on Pu), with Bader's analysis of the density", "program": "our DFT code", "known_error": "In our tests on over 100 crystals, our DFT code's and VASP's mean charges of an element differed by 0.01 e in the median, and by about 0.3 e at most, in perchlorates, where our DFT code's match a calculation with all the electrons."}, "notes": ["A Bader charge is not an oxidation state: in a salt it's usually smaller, and in an alloy it also counts how the atoms share the space.", "Our own script averages the atoms' charges, and gives any maximum of the density on a bond between two like atoms of a non-metal or metalloid to those atoms.", "The values leave out spin–orbit coupling.", "The remaining notes are on the crystal's structure and ground state.", "r²SCAN+U can choose the wrong magnetic order, or give one to a crystal that really has none."], "caution": "The crystal's structure or ground state is in some doubt; see the notes after the results.", "values": {"mean_charges_e": {"Pu": 2.63, "Te": 2.39, "O": -1.23}, "mean_basin_volumes_Å3": {"Pu": 15.8, "Te": 18.3, "O": 14.2}}, "structure": {"cell": {"a": 7.01, "b": 11.145, "c": 8.51, "beta": 123.99}, "sites": [["Pu", "4e", 0.2456, 0.0913, 0.0007], ["Te", "4e", 0.2246, 0.0784, 0.4585], ["Te", "4e", 0.3002, 0.7228, 0.5723], ["O", "4e", 0.0399, 0.0152, 0.7084], ["O", "4e", 0.0614, 0.2236, 0.4004], ["O", "4e", 0.1208, 0.5915, 0.561], ["O", "4e", 0.3413, 0.1088, 0.309], ["O", "4e", 0.4908, 0.5969, 0.5807], ["O", "4e", 0.4741, 0.7524, 0.3343]], "relaxed_in": "r²SCAN+U (U = 1 eV on Pu)", "starting_structure": "a measured one from the Crystallography Open Database"}, "ground_state": {"method": "r²SCAN+U", "program": "our DFT code", "energy_above_hull_meV_per_atom": 2, "magnetic_order": "ferromagnetic", "kind_of_order_is_decided_in_this_method": false}, "notes_on_the_results": {"notes": ["The remaining notes are on the crystal's structure and ground state.", "The ground state's moments on plutonium are the spins alone, without the orbital moments that spin–orbit coupling brings. The real moments on plutonium, and their order, may be quite different, or they may vanish.", "The magnetic order is undecided, since the lowest states are too close to rank with confidence.", "The gap depends on the order: in r²SCAN+U and on the same k-points, another state, with opposed spins and no net moment, has a gap that is 0.15 eV wider.", "The ground state's band edges weren't searched for again with spin–orbit coupling, so its gap with that may be too wide."]}, "run_times": {"this_property": ["Our DFT code, r²SCAN+U single point with Bader charges (36 atoms, 108 k-points, spin-polarised): 3.8 min on 16 vCPUs (AMD EPYC)."]}}